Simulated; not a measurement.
{"formula": "Ca2MgPt4Zn3", "space_group": "P-4m2", "property": "plasma frequency and Fermi velocity", "method": {"name": "r²SCAN", "program": "The DFT code and BoltzTraP2 26.3.1", "known_error": "In our tests on 28 metals, its plasma frequencies missed the measured ones by 13% in the median and were mostly too high, most of all in the magnets Fe and FeSn, at 1.7 and 2.6 times the measured."}, "notes": ["BoltzTraP2 interpolated the bands from 115 irreducible k-points. The sums over the Fermi surface are at 300 K, without spin–orbit coupling. The plasma frequency is Drude's, unscreened. All electrons are taken to have one mean free path λ, which isn't calculated. Correlations that make electrons heavier are left out."], "values": {"plasma_frequency_eV": 4.34, "rms_fermi_velocity_1e5_m_per_s": 6.38, "resistivity_times_mean_free_path_1e-16_ohm_m2": 18.2, "lowest_plasma_frequency_eV": 4.01, "highest_plasma_frequency_eV": 4.5, "resistivity_times_mean_free_path_along_best_axis_1e-16_ohm_m2": 17.1, "resistivity_times_mean_free_path_along_worst_axis_1e-16_ohm_m2": 20.7}, "structure": {"cell": {"a": 4.137, "c": 10.942}, "sites": [["Ca", "2g", 0, 0.5, 0.2636], ["Mg", "1a", 0, 0, 0], ["Pt", "1c", 0.5, 0.5, 0.5], ["Pt", "1d", 0, 0, 0.5], ["Pt", "2g", 0, 0.5, 0.8565], ["Zn", "1b", 0.5, 0.5, 0], ["Zn", "2g", 0, 0.5, 0.6313]], "relaxed_in": "r²SCAN", "starting_structure": "a calculated one from the Alexandria database"}, "ground_state": {"method": "r²SCAN", "program": "dft", "energy_above_hull_meV_per_atom": 54, "magnetic_order": "none"}, "notes_on_the_results": {"notes": ["The plasma frequency is 4.50 eV in the ab plane and 4.01 along c, with a root mean square of 4.34. On their own k-mesh, these sums have 0.33 states per eV and atom at the Fermi level.", "The resistivity times λ is 17.1 × 10⁻¹⁶ Ω m² in the ab plane and 20.7 along c, with a harmonic mean of 18.2."]}, "run_times": {"this_property": ["r²SCAN single point with band energies (10 atoms, 256 k-points, bands at 50 k-points): 23 s on 4 vCPUs (AMD EPYC).", "r²SCAN single point with band energies, 2 runs (10 atoms, 256 k-points): 13 s (bands at 115 k-points) and 34 s (bands at 320 k-points) on 16 vCPUs.", "BoltzTraP2, band interpolation and Boltzmann transport, 2 runs (10 atoms, 7 bands): 8 s (115 irreducible k-points) and 10 s (50 irreducible k-points) on 4 vCPUs (Intel Xeon).", "Together these used 15 vCPU-minutes."]}}